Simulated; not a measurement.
{"formula": "SrCoF6", "space_group": "C2/m", "property": "relaxed structure and formation energy", "method": {"name": "r²SCAN+U (U = 2.3 eV on Co)", "program": "dft", "known_error": "On oxides and halides with a U in our tests, it missed measured formation enthalpies by 0.03 eV per atom and volumes by 1% on average. Its competing phases and elements may have used any of our builds. Put on one zero, their energies agreed within 0.13 meV per atom in nine of ten, but about one magnetic run in fifty ended in another state."}, "notes": ["The hull is built from a list of measured and predicted phases of these elements, in the same method. Most of those were relaxed by a learned potential and then loosely by DFT, which in a few left the potential's cell as it was.", "The energies of the metals with a U, and of O₂, F₂ and Cl₂, each have a shift that is fitted to measured formation enthalpies.", "In our tests on fluorides of Cr and Co, the method favoured the metal's higher valence by about 0.2 eV per metal atom, which bears on the energy above the hull.", "A label such as F1 counts that element's sites, in the structure's order.", "The formation energy is relative to fcc Sr (ferromagnetic in r²SCAN, unlike the real metal; the moments lower that metal by about 8 meV per Sr atom), Co's fitted energy and F₂'s fitted energy.", "Its gap is called direct or indirect in the zone of the magnetic cell, which is twice as large as the crystal's primitive cell and folds its bands.", "In our tests on five chlorides and bromides, the gap in r²SCAN with a U was up to 1.5 eV too narrow. We have tested no fluoride, whose gap may be several eV too narrow.", "r²SCAN+U can choose the wrong magnetic order, or give one to a crystal that really has none.", "With a U, an order of the d orbitals can distort a crystal far more than it really does."], "caution": "Some of these results are doubtful; see the notes after them.", "structure": {"cell": {"a": 6.077, "b": 7.145, "c": 4.614, "beta": 104.02}, "sites": [["Sr", "2a", 0, 0, 0], ["Co", "2d", 0, 0.5, 0.5], ["F", "4i", 0.2224, 0, 0.5705], ["F", "8j", 0.1037, 0.3272, 0.7767]], "relaxed_in": "r²SCAN+U (U = 2.3 eV on Co)", "before_relaxation": {"source": "a calculated one, made by putting other elements into a structure from the Materials Project or the Crystallography Open Database and relaxing it with the learned potential PET-OMat", "space_group": "R-3m", "cell": {"a": 7.207, "c": 6.791}, "sites": [["Sr", "3a", 0, 0, 0], ["Co", "3b", 0, 0, 0.5], ["F", "18h", 0.1148, 0.8852, 0.6608]]}}, "values": {"formation_energy_eV_per_atom": -2.762, "energy_above_hull_meV_per_atom": 0, "band_gap_eV": 2.06, "gap_is_direct": true, "least_direct_gap_eV": 2.06, "density_g_per_cm3": 4.45, "volume_Å3_per_atom": 12.15, "magnetic_order": "antiferromagnetic", "kind_of_order_is_decided_in_this_method": true, "net_moment_μB_per_formula_unit": 0.0, "dimensions_of_bonding": 3, "is_polar": false, "nearest_neighbours_Å": {"Co–F": 1.78, "Sr–F": 2.65}, "neighbours": {"Sr": "12 F at 2.65 to 2.69 Å", "Co": "6 F (4 at 1.78 and 2 at 1.79 Å) [CoF₆ octahedron, angles 87 to 93°]", "F1": "1 Co at 1.79 Å and 2 Sr at 2.65 and 2.66 Å", "F2": "1 Co at 1.78 Å and 2 Sr at 2.68 and 2.69 Å"}, "shortest_distances_of_other_pairs_Å": {"Sr–Co": 3.34}, "lowest_mixture_of_other_formulas": [{"formula": "SrCoF5", "space_group": "C2/c", "share_of_atoms": 0.875, "formation_energy_eV_per_atom": -3.055, "structure_is_by_analogy": true}, {"formula": "F2", "share_of_atoms": 0.125}], "energy_above_that_mixture_meV_per_atom": -89}, "notes_on_the_results": {"notes": ["A learned potential took the relaxation's first steps, and DFT finished it. Its relaxation looked for no distortion of lower symmetry, except any that an order of spins or orbitals brings. A separate calculation of its harmonic phonons, in the same method, gave an imaginary mode. That may mean that the crystal would distort at 0 K, but in a metal or a magnet it can also be only an error of that calculation. These values are for the structure as given.", "The crystal's structure is within 0.1 Å of space group R-3m.", "The crystal's relaxation began in space group R-3m with 8 atoms in the primitive cell, and didn't keep that symmetry.", "Through its 12 F, Sr shares faces with 2 Co, edges with 6 Sr, and corners with 6 Co. Through its 6 F, Co shares faces with 2 Sr, and corners with 6 Sr.", "Another structure of this formula, one built by analogy with a form of CaCoF₆, in space group R-3, lies 38 meV per atom above the crystal.", "Occupations of the d shells' natural orbitals, out of 1 for each spin, with U = 2.3 eV on Co: Co, majority 1.00 × 2, 0.99, 0.45 × 2 and minority 1.00 × 2, 0.38, 0.36, 0.20.", "The electrons with a U may settle in several states, and this is the lowest that a search found in this cell. The orbitals with a U have less symmetry than the starting structure, and the atoms were free to follow."]}, "run_times": {"relaxation_and_ground_state": ["r²SCAN+U single point, 25 runs: from 5 s (8 atoms, 72 k-points, spin-polarised, light settings) to 12 s (16 atoms, 32 k-points, spin-polarised, light settings) on 4 vCPUs, summing to 3.7 min.", "r²SCAN+U single point, 5 runs (spin-polarised, light settings): from 7 s (16 atoms, 80 k-points) to 9 s (16 atoms, 100 k-points) on 16 vCPUs (AMD EPYC), summing to 42 s.", "r²SCAN+U relaxation, 2 runs (8 atoms, 100 k-points, spin-polarised): 13 s (7 steps) and 16 s (6 steps) on 4 vCPUs (AMD EPYC).", "r²SCAN+U relaxation, 5 runs (spin-polarised): from 8 s (8 atoms, 432 k-points, 2 steps) to 25 s (8 atoms, 96 k-points, 12 steps) on 16 vCPUs (AMD EPYC), summing to 79 s.", "r²SCAN+U single point (8 atoms, 100 k-points, spin-polarised): 11 s on 4 vCPUs (AMD EPYC).", "r²SCAN+U search for the lowest filling of the orbitals, 3 runs (spin-polarised, light settings): from 12 s (16 atoms, 12 k-points) to 70 s (8 atoms, 28 k-points) on 4 vCPUs (AMD EPYC), summing to 2.3 min.", "r²SCAN+U single point with band energies, 3 runs (16 atoms, 216 k-points, spin-polarised): from 16 s (bands at 15 k-points) to 21 s (bands at 184 k-points) on 16 vCPUs (AMD EPYC), summing to 57 s.", "Together these used 74 vCPU-minutes."]}}